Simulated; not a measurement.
{"formula": "LaMn6Sn4Ge2", "space_group": "P6/mmm", "property": "orbital make-up of the electronic states", "method": {"name": "r²SCAN, with Löwdin's projections of the states", "program": "our DFT code", "known_error": "In our tests on 61 crystals, our DFT code and VASP agreed within 0.05 eV on a centre and 1 point on a share nine times in ten, but another choice of orbitals often changes a share by 10 to 60% of itself, and typically moves a centre by 0.1 eV, or by 0.3 for an early metal's d and 0.7 for a metal's p."}, "notes": ["Our DFT code projects the states on free atoms' orbitals, made orthogonal by Löwdin's method, and our own script averages over energy, so counts and shares are approximate.", "A shell's centre is the mean energy of the middle 80% of its filled states, over all its element's atoms, and its marks are the means around their 10% and 90% points. Its count includes its share of the bonds, so a formally empty shell has one too.", "Energies are from the Fermi level, and states are counted down to −12 eV, or −17 for La 5d, Sn 5s, Sn 5p, Ge 4s and Ge 4p. A shell may have gaps between its marks, so its centre is a mean and needn't be a level. Weight in a distant band can pull a mark far out, and the centre too.", "Densities of states are of both spins, and are converged to about 5%, except beside narrow peaks and in dips. Those at the Fermi level are averaged over about 0.1 eV, so beside a steep edge they take in its tail.", "The rest of the states lies in shells that aren't named, such as most elements' outer s, or in no orbital, as between the atoms. Most metals' empty p shells aren't projected on, so their neighbours' counts and shares take in part of that weight.", "The d shell of La is wide enough to take in part of the neighbours' states, so its weight in the filled states and at the Fermi level can be too high.", "The f shell of La is empty in the free atom, so its count is mixed in from other states, and its weight in the filled states and at the Fermi level depends much on the projection.", "These states are calculated without spin–orbit coupling, which would split Sn 5p.", "The remaining notes are on the crystal's structure and ground state.", "r²SCAN puts grey tin, the reference for Sn, about 0.1 eV per atom too far below white tin, the metal (against the real difference in Mehl et al., arXiv:2010.07168). So a metal's formation energy can be about 0.1 eV too high for each Sn atom, as our fit to measured intermetallics also finds, with a wide scatter. That changes its energy above the hull only where elemental Sn is a competing phase.", "r²SCAN can give a metal moments that are too large, or that the real one lacks, and can choose the wrong order.", "r²SCAN's large moments on Mn made several metals' volumes over 5% too large in our tests."], "values": {"filled_shells": {"La 5d": {"electrons_per_atom": 2.6, "centre_eV": -2.8, "lower_mark_eV": -7.9, "upper_mark_eV": -0.5}, "La 4f": {"electrons_per_atom": 0.2, "centre_eV": -1.85, "lower_mark_eV": -5.1, "upper_mark_eV": -0.3}, "Mn 3d": {"electrons_per_atom": 5.6, "centre_eV": -3.13, "lower_mark_eV": -4.5, "upper_mark_eV": -1.2}, "Sn 5s": {"electrons_per_atom": 1.5, "centre_eV": -7.42, "lower_mark_eV": -10.1, "upper_mark_eV": -2.7}, "Sn 5p": {"electrons_per_atom": 2.9, "centre_eV": -3.19, "lower_mark_eV": -7.3, "upper_mark_eV": -0.9}, "Ge 4s": {"electrons_per_atom": 1.5, "centre_eV": -9.14, "lower_mark_eV": -10.4, "upper_mark_eV": -4.6}, "Ge 4p": {"electrons_per_atom": 3.2, "centre_eV": -3.29, "lower_mark_eV": -5.7, "upper_mark_eV": -1.0}}, "states_at_the_fermi_level_per_eV_per_atom": 0.65, "mean_states_per_eV_per_atom_in_ranges_from_the_fermi_level": {"−1.5 to 0 eV": 0.52, "−0.3 to 0 eV": 0.45, "0 to 0.3 eV": 0.93, "0 to 1.5 eV": 0.65}, "shares_at_the_fermi_level_percent": {"Mn 3d": 55, "Sn 5p": 15, "La 5d": 8, "Ge 4p": 7, "Sn 5s": 3, "Ge 4s": 1, "La 4f": 1, "the rest": 9}, "states_at_the_fermi_level_per_eV_per_atom_of_its_element": {"La 5d": 0.69, "La 4f": 0.089, "Mn 3d": 0.78, "Sn 5s": 0.07, "Sn 5p": 0.32, "Ge 4s": 0.053, "Ge 4p": 0.29}}, "structure": {"cell": {"a": 5.724, "c": 8.89}, "sites": [["La", "1a", 0, 0, 0], ["Mn", "6i", 0.5, 0, 0.2305], ["Sn", "2d", "1/3", "2/3", 0.5], ["Sn", "2e", 0, 0, 0.3418], ["Ge", "2c", "1/3", "2/3", 0]], "relaxed_in": "r²SCAN", "starting_structure": "a guess, made by putting other elements into another crystal's structure, and relaxing or resizing it with learned potentials"}, "ground_state": {"method": "r²SCAN", "program": "our DFT code", "energy_above_hull_meV_per_atom": 53, "magnetic_order": "ferromagnetic"}, "notes_on_the_results": {"notes": ["Within 1.5 eV of the Fermi level the density of states, per eV and atom and averaged over about 0.1 eV, is highest (0.97) at +0.20 eV. It stays above half of that from −0.13 to +0.78 eV. Within 1.5 eV of the Fermi level it is lowest (0.38) at −0.35 eV."]}, "run_times": {"this_property": ["Our DFT code, r²SCAN single point with density of states (13 atoms, 196 k-points, 1,352-point k-mesh for the density of states, spin-polarised): 81 s on 16 vCPUs (Intel Xeon)."]}}